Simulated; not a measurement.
{"formula": "RuNbO4", "space_group": "I4_1md", "property": "Mössbauer parameters", "of": {"nucleus": "99Ru"}, "method": {"name": "r²SCAN", "program": "dft", "known_error": "In our tests its isomer shifts missed 11 measured ones by 0.06 mm/s on average, of a range of 1.9."}, "notes": ["The parameters are for atoms at rest. Velocities are for the γ ray of 89.4 keV. The coupling is eQVzz, for the excited level's tabulated quadrupole moment Q of +231 mb (Stone, IAEA, INDC(NDS)-0833, 2021).", "The hyperfine field rests on the calculated magnetic order, leaves out its orbital and dipolar parts, which can be as large, and isn't given as a value. In our tests on two oxides, with parallel spins, it was 0.9 and 2.9 times the measured one.", "The isomer shift is against Ru metal, from the density at the nucleus by a straight line that is fitted to the measured shifts of 11 sites. Four of those are complex ions, which we calculated in salts of our own choice. We haven't compared this nucleus's calculated couplings with measured ones.", "The gradients are those of the magnetic state, whose order, uneven filling of the orbitals or slight distortion can give a site a gradient or an asymmetry that the structure's symmetry forbids.", "The gradient at Ru depends on how its open d shell is filled, which spin–orbit coupling, left out here, can change. In our tests on four salts of Fe with nearly degenerate d orbitals, the splittings were mostly 1.6 to 3 times too large.", "The remaining notes are on the crystal's structure and ground state.", "Without a U, r²SCAN can turn an insulating oxide or halide with moments into a metal.", "r²SCAN can give a metal moments that are too large, or that the real one lacks, and can choose the wrong order."], "caution": "The crystal's structure or ground state is in some doubt; see the notes after the results.", "values": {"sites": {"Ru": {"isomer_shift_mm_per_s": -0.49, "quadrupole_coupling_mm_per_s": 0.58, "Vzz_1e21_V_per_m2": 7.54, "asymmetry": 0.06, "Vzz_axis": "at right angles to c", "contact_hyperfine_field_T": null}}}, "structure": {"cell": {"a": 6.793, "c": 5.811}, "sites": [["Ru", "4a", 0, 0, 0], ["Nb", "4a", 0, 0, 0.4724], ["O", "8b", 0, 0.2008, 0.7389], ["O", "8b", 0, 0.2126, 0.2523]], "relaxed_in": "r²SCAN", "starting_structure": "a calculated one from the Alexandria database"}, "ground_state": {"method": "r²SCAN", "program": "dft", "energy_above_hull_meV_per_atom": 18, "magnetic_order": "ferromagnetic"}, "notes_on_the_results": {"notes": ["At Ru the calculation gives a contact hyperfine field of −18.2 T, counted as positive along the crystal's net spin moment.", "By Löwdin's projections, Ru's d orbitals hold 6.43 electrons, and dxy + dx²−y² − (dxz + dyz)/2 − dz² is +0.10, with z along the axis of Vzz. These counts move charge from anions to cations, so they compare only between sites with like neighbours, and to about 0.03 electron. A positive imbalance makes Vzz more positive, but uneven p orbitals, which aren't counted, often outweigh it.", "The remaining notes are on the crystal's structure and ground state.", "The ground state leaves out spin–orbit coupling, which is strong on Ru, and can change or remove the moments, and with them the order and any gap."]}, "run_times": {"this_property": ["r²SCAN single point with electric field gradients, 2 runs (12 atoms, spin-polarised): 32 s (9×9×9 k-mesh) and 44 s (1,372 k-points) on 16 vCPUs (AMD EPYC).", "r²SCAN single point (12 atoms, 768 k-points, spin-polarised): 24 s on 16 vCPUs (AMD EPYC).", "Together these used 27 vCPU-minutes."]}}